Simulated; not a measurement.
{"formula": "Sc11Zn4Al9", "space_group": "Cmmm", "property": "Bader charges", "method": {"name": "r²SCAN, with Bader's analysis of the density", "program": "our DFT code", "known_error": "In our tests on over 100 crystals, our DFT code's and VASP's mean charges of an element differed by 0.01 e in the median, and by about 0.3 e at most, in perchlorates, where our DFT code's match a calculation with all the electrons."}, "notes": ["Sites are numbered by element in the order of the structure's list, and are given only where an element's atoms differ by 0.05 e or more.", "A Bader charge is not an oxidation state: in a salt it's usually smaller, and in an alloy it also counts how the atoms share the space.", "Our own script averages the atoms' charges, and gives any maximum of the density on a bond between two like atoms of a non-metal or metalloid to those atoms.", "Electrons between the atoms, as in an electride, count as an atom's unless the density has a maximum there."], "caution": "The crystal's structure or ground state is in some doubt; see the notes after the results.", "structure": {"cell": {"a": 13.462, "b": 20.356, "c": 3.291}, "sites": [["Sc", "2a", 0, 0, 0], ["Sc", "4g", 0.304, 0, 0], ["Sc", "4i", 0, 0.1609, 0], ["Sc", "4i", 0, 0.3712, 0], ["Sc", "8p", 0.2289, 0.178, 0], ["Zn", "8q", 0.1564, 0.3975, 0.5], ["Al", "2c", 0.5, 0, 0.5], ["Al", "8q", 0.1028, 0.2679, 0.5], ["Al", "8q", 0.1451, 0.0714, 0.5]], "relaxed_in": "r²SCAN", "starting_structure": "a calculated one from the Alexandria database"}, "values": {"mean_charges_e": {"Sc": 1.35, "Zn": -1.59, "Al": -0.94}, "charges_of_unlike_sites_e": {"Sc1": 1.3, "Sc2": 1.42, "Sc3": 1.29, "Sc4": 1.42, "Sc5": 1.3, "Al1": -0.35, "Al2": -1.02, "Al3": -1.0}, "mean_basin_volumes_Å3": {"Sc": 12.5, "Zn": 22.8, "Al": 24.7}}, "ground_state": {"method": "r²SCAN", "program": "our DFT code", "energy_above_hull_meV_per_atom": 21, "magnetic_order": "ferromagnetic", "kind_of_order_is_decided_in_this_method": false}, "notes_on_the_results": {"notes": ["The remaining notes are on the crystal's structure and ground state.", "The magnetic order is undecided, since the lowest states are too close to rank with confidence. DFT often gives a metal weak moments that the real one lacks, so this one's may not be real."]}, "run_times": {"this_property": ["Our DFT code, r²SCAN single point with Bader charges (24 atoms, 192 k-points, spin-polarised): 1.9 min on 16 vCPUs (AMD EPYC)."]}}